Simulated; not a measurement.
{"formula": "C18H10F6", "space_group": "P-1", "property": "effective masses", "method": {"name": "r²SCAN+rVV10 without spin–orbit coupling or phonons, as the bare bands' conductivity masses, averaged over each edge's carriers at 300 K", "program": "The DFT code and BoltzTraP2 26.3.1", "known_error": "We have no test on crystals of molecules, whose masses depend strongly on the functional, and whose real carriers often hop as small polarons."}, "notes": ["A carrier's mass is the harmonic mean over directions.", "The distance to the next band is the least at one k-point, among the states within 0.1 eV of the edge.", "Values are capped at 50 mₑ. A heavier mass is only rough, and the interpolation's noise can make it far too light.", "Coordinates of k are in the reciprocal axes of the conventional cell."], "caution": "The crystal's structure or ground state is in some doubt; see the notes after the results.", "values": {"electron_mass_mₑ": 0.66, "electron_masses_by_direction_mₑ": {"at 18° from [1−1−1]": 0.23, "at 15° from b": 4.3, "at 8° from [101]": 26}, "electron_density_of_states_mass_mₑ": 2.4, "effective_density_of_conduction_states_at_300_K_per_cm3": 9.4e+19, "conduction_bottom_at": "zone-boundary point k = (0, 0.5, 0.5)", "distance_to_the_next_conduction_band_eV": 1.39, "hole_mass_mₑ": 0.5, "hole_masses_by_direction_mₑ": {"at 19° from [1−1−1]": 0.19, "at 15° from b": 1.7, "at 10° from [101]": "over 50"}, "hole_density_of_states_mass_mₑ": 2.3, "effective_density_of_valence_states_at_300_K_per_cm3": 9e+19, "valence_top_at": "zone-boundary point k = (0, 0.5, 0.5)", "distance_to_the_next_valence_band_eV": 1.41}, "structure": {"cell": {"a": 6.863, "b": 6.958, "c": 7.226, "alpha": 87.67, "beta": 79.6, "gamma": 78.7}, "sites": [["C", "2i", 0.0207, 0.3215, 0.2956], ["C", "2i", 0.0241, 0.2357, 0.9674], ["C", "2i", 0.1197, 0.2524, 0.1204], ["C", "2i", 0.1208, 0.1563, 0.785], ["C", "2i", 0.1866, 0.7019, 0.9921], ["C", "2i", 0.1869, 0.6207, 0.6799], ["C", "2i", 0.2956, 0.6294, 0.8218], ["C", "2i", 0.3215, 0.1106, 0.7153], ["C", "2i", 0.3997, 0.023, 0.5359], ["H", "2i", 0.0174, 0.1291, 0.696], ["H", "2i", 0.104, 0.3317, 0.4072], ["H", "2i", 0.2932, 0.9892, 0.4529], ["H", "2i", 0.431, 0.1391, 0.7963], ["H", "2i", 0.4579, 0.5846, 0.7997], ["F", "2i", 0.2865, 0.5544, 0.5103], ["F", "2i", 0.2899, 0.7146, 0.1314], ["F", "2i", 0.3213, 0.195, 0.0985]], "relaxed_in": "r²SCAN+rVV10", "starting_structure": "a measured one from the Crystallography Open Database"}, "ground_state": {"method": "r²SCAN+rVV10", "program": "dft", "energy_above_hull_meV_per_atom": 291, "magnetic_order": "none"}, "notes_on_the_results": {"notes": ["Holes, whose edge lies at the zone-boundary point k = (0, 0.5, 0.5): 0.19 mₑ at 19° from [1−1−1], 1.69 at 15° from b and 380 at 10° from [101], with a harmonic mean of 0.50. Their density-of-states mass, with all bands and valleys, is 2.35 mₑ. At the edge's own wavevector, the next band lies 1.53 eV lower. Among the states within 0.1 eV of the edge, that vertical distance falls to about 1.41 eV.", "The remaining notes are on the crystal's structure and ground state.", "Its volume ends 6% smaller than in the measured structure from which it began. The calculation leaves out thermal and zero-point expansion.", "In our tests on crystals of molecules, so narrow a gap in r²SCAN+rVV10 was typically 25 to 40% narrower than HSE06's, which may itself be too narrow."]}, "run_times": {"this_property": ["r²SCAN+rVV10 single point with band energies, 5 runs (34 atoms, 36 k-points): from 12 s (bands at 91 k-points) to 23 s (bands at 320 k-points) on 16 vCPUs (AMD EPYC), summing to 80 s.", "BoltzTraP2, band interpolation and Boltzmann transport (34 atoms, 2 bands, 612 irreducible k-points): 5 s on 4 vCPUs (AMD EPYC).", "Together these used 22 vCPU-minutes."]}}